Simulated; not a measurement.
{"material": "amorphous Si₂Y₂O₇ on 4H-SiC", "family": "amorphous insulators on GaN and silicon carbide", "design": {"channel": "4H-SiC", "host": "Y", "guest": "Si", "share": 0.5, "nitrogen": 0}, "what": "one periodic stack of amorphous Si₂Y₂O₇ and 4H-SiC(0001), with two interfaces", "formula": "Y18C120H24O75Si138", "method": "Quenched from the melt with the learned potential PET-MAD, and partly relaxed in r²SCAN with the channel's inner planes held. The barriers use this stack's line-up, HSE06 edges for the channel, and dielectric-dependent PBE0 edges for the vibrating glass. The channel is two mirrored halves, whose backs are capped with hydrogen and face each other across a gap.", "check_against_measurements": {"summary": "Barriers for holes were compared with 18 photoemission values from three groups, mostly of simple oxides on GaN. A change of insulator within one group's values was 0.63 eV off, against 1.03 eV for predicting no change, but among the metal oxides alone it was hardly better than predicting no change. Barriers for electrons failed the same check (1.6 eV off, no better than no change), and oxynitrides, the interface's own dipole and the other properties are unchecked.", "properties": {"barrier for holes": {"bar": "missed, with an error in a change of 0.63 eV, where 0.5 was allowed and predicting no change gives 1.03", "least_change_taken_as_resolved": "0.65 eV"}}, "failed": {"barrier for electrons": "an error in a change of 1.63 eV, against a bar of 0.50 and 1.60 for predicting no change"}}, "known_limit": "Against 12 measured cases on GaN and SiC, ten of this method's conduction edges were within about 0.8 eV, as often high as low. MgO's was about 3 eV too low, and that of an oxide of Al and Ti 1.5 eV too high. So a change in the barrier for electrons between insulators was no better than predicting none.", "caveats": ["By our own rule, a cell is partly crystallised if its cations' strongest Bragg peak is over half a perfect crystal's. Glassy ones have 0.15 to 0.4 of it, and some lie between.", "The hybrid's gaps of these glasses can miss those of real films by about 2 eV either way. Silica's is 9.9 eV against a measured 8.9 (Afanas'ev and Stesmans, 2000), and MgO's barriers on GaN are 2.3 eV for holes and 0.1 for electrons, against a measured 1.2 and 2.8 (Supardan and colleagues, 2019)."], "against_photoemission": "This very pair wasn't compared. In the check's SiO₂ on 4H-SiC, the insulator's conduction edge over the channel's valence edge is 0.13 eV above one group's measured value, and the barrier for holes is 0.88 eV above one group's measured value. This design may miss by another amount.", "quench_ps": 13.8, "partly_crystallised": false, "strongest_bragg_peak_of_the_cations": 0.221, "barriers_ev": {"electrons": 1.075, "holes": 3.078}, "r2scan_gap_at_one_k_point_ev": 1.799, "largest_force_left_ev_angstrom": 0.027, "structure_from_learned_potential": {"lattice_angstrom": [[9.228, 5.328, 0.0], [-9.228, 5.328, 0.0], [0.0, 0.0, 44.619]], "sites_fractional": [["Si", 0.0008, 0.5046, 0.6144], ["Si", 0.1675, 0.8371, 0.6146], ["Si", 0.0002, 0.0024, 0.6131], ["Si", 0.1677, 0.337, 0.6153], ["Si", 0.335, 0.6734, 0.6153], ["Si", 0.3358, 0.1663, 0.6156], ["Si", 0.4952, 0.503, 0.6145], ["Si", 0.6667, 0.8342, 0.613], ["Si", 0.5071, 0.0051, 0.6143], ["Si", 0.6677, 0.3379, 0.6162], ["Si", 0.83, 0.6667, 0.6162], ["Si", 0.8339, 0.1674, 0.6101], ["C", 0.1667, 0.6701, 0.6005], ["C", 0.336, 0.0014, 0.6005], ["C", 0.1683, 0.1688, 0.6011], ["C", 0.3304, 0.5034, 0.6002], ["C", 0.5023, 0.8363, 0.6], ["C", 0.5, 0.3353, 0.6014], ["C", 0.6661, 0.6675, 0.6005], ["C", 0.8341, 0.0, 0.5983], ["C", 0.6693, 0.173, 0.5996], ["C", 0.8333, 0.5031, 0.6008], ["C", 0.9981, 0.8341, 0.6012], ["C", 0.0015, 0.3372, 0.6003], ["Si", 0.1667, 0.6673, 0.5581], ["Si", 0.3338, 0.0002, 0.5582], ["Si", 0.1674, 0.1673, 0.5582], ["Si", 0.3326, 0.5006, 0.5581], ["Si", 0.5, 0.8334, 0.5578], ["Si", 0.5, 0.3334, 0.5585], ["Si", 0.6666, 0.6665, 0.558], ["Si", 0.8333, 0.9994, 0.5567], ["Si", 0.6666, 0.1682, 0.5575], ["Si", 0.833, 0.5005, 0.5583], ["Si", 0.9994, 0.833, 0.5582], ["Si", 0.0009, 0.3348, 0.5577], ["C", 0.1667, 0.5, 0.5438], ["C", 0.3333, 0.8333, 0.5438], ["C", 0.1667, 1.0, 0.5438], ["C", 0.3333, 0.3333, 0.5438], ["C", 0.5, 0.6667, 0.5438], ["C", 0.5, 0.1667, 0.5438], ["C", 0.6667, 0.5, 0.5438], ["C", 0.8333, 0.8333, 0.5438], ["C", 0.6667, 1.0, 0.5438], ["C", 0.8333, 0.3333, 0.5438], ["C", 0.0, 0.6667, 0.5438], ["C", 0.0, 0.1667, 0.5438], ["Si", 0.1667, 0.5, 0.5013], ["Si", 0.3333, 0.8333, 0.5013], ["Si", 0.1667, 1.0, 0.5013], ["Si", 0.3333, 0.3333, 0.5013], ["Si", 0.5, 0.6667, 0.5013], ["Si", 0.5, 0.1667, 0.5013], ["Si", 0.6667, 0.5, 0.5013], ["Si", 0.8333, 0.8333, 0.5013], ["Si", 0.6667, 1.0, 0.5013], ["Si", 0.8333, 0.3333, 0.5013], ["Si", 0.0, 0.6667, 0.5013], ["Si", 0.0, 0.1667, 0.5013], ["C", 0.1667, 0.6667, 0.4872], ["C", 0.3333, 0.0, 0.4872], ["C", 0.1667, 0.1667, 0.4872], ["C", 0.3333, 0.5, 0.4872], ["C", 0.5, 0.8333, 0.4872], ["C", 0.5, 0.3333, 0.4872], ["C", 0.6667, 0.6667, 0.4872], ["C", 0.8333, 0.0, 0.4872], ["C", 0.6667, 0.1667, 0.4872], ["C", 0.8333, 0.5, 0.4872], ["C", 0.0, 0.8333, 0.4872], ["C", 0.0, 0.3333, 0.4872], ["Si", 0.1667, 0.6667, 0.4449], ["Si", 0.3333, 0.0, 0.4449], ["Si", 0.1667, 0.1667, 0.4449], ["Si", 0.3333, 0.5, 0.4449], ["Si", 0.5, 0.8333, 0.4449], ["Si", 0.5, 0.3333, 0.4449], ["Si", 0.6667, 0.6667, 0.4449], ["Si", 0.8333, 0.0, 0.4449], ["Si", 0.6667, 0.1667, 0.4449], ["Si", 0.8333, 0.5, 0.4449], ["Si", 0.0, 0.8333, 0.4449], ["Si", 0.0, 0.3333, 0.4449], ["C", 1.0, 0.5, 0.4309], ["C", 0.1667, 0.8333, 0.4309], ["C", 0.0, 0.0, 0.4309], ["C", 0.1667, 0.3333, 0.4309], ["C", 0.3333, 0.6667, 0.4309], ["C", 0.3333, 0.1667, 0.4309], ["C", 0.5, 0.5, 0.4309], ["C", 0.6667, 0.8333, 0.4309], ["C", 0.5, 1.0, 0.4309], ["C", 0.6667, 0.3333, 0.4309], ["C", 0.8333, 0.6667, 0.4309], ["C", 0.8333, 0.1667, 0.4309], ["Si", 1.0, 0.5, 0.3885], ["Si", 0.1667, 0.8333, 0.3885], ["Si", 0.0, 0.0, 0.3885], ["Si", 0.1667, 0.3333, 0.3885], ["Si", 0.3333, 0.6667, 0.3885], ["Si", 0.3333, 0.1667, 0.3885], ["Si", 0.5, 0.5, 0.3885], ["Si", 0.6667, 0.8333, 0.3885], ["Si", 0.5, 1.0, 0.3885], ["Si", 0.6667, 0.3333, 0.3885], ["Si", 0.8333, 0.6667, 0.3885], ["Si", 0.8333, 0.1667, 0.3885], ["C", 0.1667, 0.6667, 0.3743], ["C", 0.3333, 0.0, 0.3743], ["C", 0.1667, 0.1667, 0.3743], ["C", 0.3333, 0.5, 0.3743], ["C", 0.5, 0.8333, 0.3743], ["C", 0.5, 0.3333, 0.3743], ["C", 0.6667, 0.6667, 0.3743], ["C", 0.8333, 0.0, 0.3743], ["C", 0.6667, 0.1667, 0.3743], ["C", 0.8333, 0.5, 0.3743], ["C", 0.0, 0.8333, 0.3743], ["C", 0.0, 0.3333, 0.3743], ["H", 0.1667, 0.6667, 0.3503], ["H", 0.3333, 0.0, 0.3503], ["H", 0.1667, 0.1667, 0.3503], ["H", 0.3333, 0.5, 0.3503], ["H", 0.5, 0.8333, 0.3503], ["H", 0.5, 0.3333, 0.3503], ["H", 0.6667, 0.6667, 0.3503], ["H", 0.8333, 0.0, 0.3503], ["H", 0.6667, 0.1667, 0.3503], ["H", 0.8333, 0.5, 0.3503], ["H", 0.0, 0.8333, 0.3503], ["H", 0.0, 0.3333, 0.3503], ["Si", 0.9974, 0.4992, 0.0082], ["Si", 0.1588, 0.8287, 0.9987], ["Si", 0.0052, 0.0064, 0.0003], ["Si", 0.1636, 0.3329, 0.0006], ["Si", 0.3313, 0.6615, 0.9999], ["Si", 0.3345, 0.1688, 0.9982], ["Si", 0.4916, 0.4939, 0.9979], ["Si", 0.664, 0.839, 0.9978], ["Si", 0.4913, 0.9956, 0.9997], ["Si", 0.6649, 0.3346, 0.0001], ["Si", 0.8325, 0.6725, 0.9993], ["Si", 0.8262, 0.1651, 0.0], ["C", 0.1653, 0.6666, 0.014], ["C", 0.3254, 0.9958, 0.013], ["C", 0.1688, 0.1693, 0.0144], ["C", 0.3295, 0.4981, 0.0149], ["C", 0.4973, 0.832, 0.0137], ["C", 0.4993, 0.3334, 0.0143], ["C", 0.6631, 0.6685, 0.0113], ["C", 0.8331, 0.0012, 0.0132], ["C", 0.661, 0.1643, 0.0141], ["C", 0.8325, 0.5045, 0.014], ["C", 0.9985, 0.8351, 0.014], ["C", 0.9936, 0.3305, 0.0146], ["Si", 0.1674, 0.6677, 0.0571], ["Si", 0.3317, 0.9995, 0.0557], ["Si", 0.1681, 0.1674, 0.0563], ["Si", 0.3335, 0.4995, 0.0564], ["Si", 0.5002, 0.833, 0.056], ["Si", 0.4991, 0.3329, 0.056], ["Si", 0.6656, 0.6673, 0.0552], ["Si", 0.8328, 0.9996, 0.056], ["Si", 0.6648, 0.1656, 0.0562], ["Si", 0.8324, 0.501, 0.0572], ["Si", 0.0002, 0.8344, 0.0563], ["Si", 0.9988, 0.3321, 0.0574], ["C", 0.1667, 0.5, 0.0704], ["C", 0.3333, 0.8333, 0.0704], ["C", 0.1667, 1.0, 0.0704], ["C", 0.3333, 0.3333, 0.0704], ["C", 0.5, 0.6667, 0.0704], ["C", 0.5, 0.1667, 0.0704], ["C", 0.6667, 0.5, 0.0704], ["C", 0.8333, 0.8333, 0.0704], ["C", 0.6667, 1.0, 0.0704], ["C", 0.8333, 0.3333, 0.0704], ["C", 0.0, 0.6667, 0.0704], ["C", 0.0, 0.1667, 0.0704], ["Si", 0.1667, 0.5, 0.1129], ["Si", 0.3333, 0.8333, 0.1129], ["Si", 0.1667, 1.0, 0.1129], ["Si", 0.3333, 0.3333, 0.1129], ["Si", 0.5, 0.6667, 0.1129], ["Si", 0.5, 0.1667, 0.1129], ["Si", 0.6667, 0.5, 0.1129], ["Si", 0.8333, 0.8333, 0.1129], ["Si", 0.6667, 1.0, 0.1129], ["Si", 0.8333, 0.3333, 0.1129], ["Si", 0.0, 0.6667, 0.1129], ["Si", 0.0, 0.1667, 0.1129], ["C", 0.1667, 0.6667, 0.127], ["C", 0.3333, 0.0, 0.127], ["C", 0.1667, 0.1667, 0.127], ["C", 0.3333, 0.5, 0.127], ["C", 0.5, 0.8333, 0.127], ["C", 0.5, 0.3333, 0.127], ["C", 0.6667, 0.6667, 0.127], ["C", 0.8333, 0.0, 0.127], ["C", 0.6667, 0.1667, 0.127], ["C", 0.8333, 0.5, 0.127], ["C", 0.0, 0.8333, 0.127], ["C", 0.0, 0.3333, 0.127], ["Si", 0.1667, 0.6667, 0.1693], ["Si", 0.3333, 0.0, 0.1693], ["Si", 0.1667, 0.1667, 0.1693], ["Si", 0.3333, 0.5, 0.1693], ["Si", 0.5, 0.8333, 0.1693], ["Si", 0.5, 0.3333, 0.1693], ["Si", 0.6667, 0.6667, 0.1693], ["Si", 0.8333, 0.0, 0.1693], ["Si", 0.6667, 0.1667, 0.1693], ["Si", 0.8333, 0.5, 0.1693], ["Si", 0.0, 0.8333, 0.1693], ["Si", 0.0, 0.3333, 0.1693], ["C", 1.0, 0.5, 0.1833], ["C", 0.1667, 0.8333, 0.1833], ["C", 0.0, 0.0, 0.1833], ["C", 0.1667, 0.3333, 0.1833], ["C", 0.3333, 0.6667, 0.1833], ["C", 0.3333, 0.1667, 0.1833], ["C", 0.5, 0.5, 0.1833], ["C", 0.6667, 0.8333, 0.1833], ["C", 0.5, 1.0, 0.1833], ["C", 0.6667, 0.3333, 0.1833], ["C", 0.8333, 0.6667, 0.1833], ["C", 0.8333, 0.1667, 0.1833], ["Si", 1.0, 0.5, 0.2257], ["Si", 0.1667, 0.8333, 0.2257], ["Si", 0.0, 0.0, 0.2257], ["Si", 0.1667, 0.3333, 0.2257], ["Si", 0.3333, 0.6667, 0.2257], ["Si", 0.3333, 0.1667, 0.2257], ["Si", 0.5, 0.5, 0.2257], ["Si", 0.6667, 0.8333, 0.2257], ["Si", 0.5, 1.0, 0.2257], ["Si", 0.6667, 0.3333, 0.2257], ["Si", 0.8333, 0.6667, 0.2257], ["Si", 0.8333, 0.1667, 0.2257], ["C", 0.1667, 0.6667, 0.2399], ["C", 0.3333, 0.0, 0.2399], ["C", 0.1667, 0.1667, 0.2399], ["C", 0.3333, 0.5, 0.2399], ["C", 0.5, 0.8333, 0.2399], ["C", 0.5, 0.3333, 0.2399], ["C", 0.6667, 0.6667, 0.2399], ["C", 0.8333, 0.0, 0.2399], ["C", 0.6667, 0.1667, 0.2399], ["C", 0.8333, 0.5, 0.2399], ["C", 0.0, 0.8333, 0.2399], ["C", 0.0, 0.3333, 0.2399], ["H", 0.1667, 0.6667, 0.2638], ["H", 0.3333, 0.0, 0.2638], ["H", 0.1667, 0.1667, 0.2638], ["H", 0.3333, 0.5, 0.2638], ["H", 0.5, 0.8333, 0.2638], ["H", 0.5, 0.3333, 0.2638], ["H", 0.6667, 0.6667, 0.2638], ["H", 0.8333, 0.0, 0.2638], ["H", 0.6667, 0.1667, 0.2638], ["H", 0.8333, 0.5, 0.2638], ["H", 0.0, 0.8333, 0.2638], ["H", 0.0, 0.3333, 0.2638], ["O", 0.4885, 0.1051, 0.8361], ["O", 0.667, 0.7951, 0.8813], ["O", 0.674, 0.5663, 0.9092], ["Si", 0.0265, 0.7544, 0.7739], ["Y", 0.2555, 0.5266, 0.6869], ["Y", 0.363, 0.9421, 0.6821], ["O", 0.8948, 0.7609, 0.7559], ["O", 0.1423, 0.5123, 0.8073], ["Si", 0.3695, 0.1116, 0.8588], ["Si", 0.7849, 0.5177, 0.8954], ["Y", 0.842, 0.3071, 0.6798], ["O", 0.5606, 0.3618, 0.7271], ["O", 0.0216, 0.8801, 0.9171], ["O", 0.8154, 0.5777, 0.861], ["O", 0.488, 0.5122, 0.6503], ["O", 0.5221, 0.5245, 0.862], ["O", 0.9427, 0.6208, 0.9134], ["O", 0.3379, 0.6884, 0.6513], ["O", 0.8045, 0.0611, 0.8578], ["Y", 0.4069, 0.4287, 0.7503], ["Si", 0.5927, 0.8505, 0.7946], ["O", 0.3685, 0.4652, 0.8136], ["O", 0.9988, 0.5044, 0.6518], ["Si", 0.0491, 0.1561, 0.7738], ["Si", 0.3134, 0.582, 0.8178], ["Si", 0.8291, 0.0009, 0.6629], ["O", 0.8353, 0.1463, 0.6474], ["O", 0.4665, 0.4761, 0.9629], ["O", 0.3382, 0.252, 0.8524], ["O", 0.8169, 0.1572, 0.9633], ["O", 0.6644, 0.8716, 0.9603], ["O", 0.3304, 0.6333, 0.8521], ["Y", 0.5397, 0.1805, 0.7898], ["Y", 0.6807, 0.1652, 0.8695], ["Si", 0.0295, 0.0347, 0.9278], ["O", 0.1642, 0.3339, 0.6521], ["O", 0.3581, 0.1749, 0.7663], ["O", 0.2978, 0.5664, 0.7399], ["Y", 0.1921, 0.1797, 0.6827], ["O", 0.1369, 0.3239, 0.9655], ["Si", 0.2129, 0.6124, 0.8792], ["O", 0.8747, 0.0222, 0.9199], ["O", 0.1503, 0.1665, 0.9087], ["O", 0.1618, 0.8404, 0.6514], ["O", 0.8249, 0.496, 0.7097], ["O", 0.321, 0.6569, 0.9641], ["O", 0.553, 0.3677, 0.8178], ["Y", 0.0069, 0.6722, 0.682], ["O", 0.0436, 0.0924, 0.8061], ["O", 0.0666, 0.3263, 0.8507], ["O", 0.1833, 0.4974, 0.9042], ["Y", 0.3057, 0.7655, 0.7475], ["O", 0.2527, 0.0368, 0.7122], ["O", 0.91, 0.1718, 0.7637], ["O", 0.0545, 0.6291, 0.7609], ["O", 0.3302, 0.1534, 0.6523], ["O", 0.1289, 0.7937, 0.9616], ["Y", 0.0403, 0.776, 0.8651], ["O", 0.4613, 0.6243, 0.9129], ["Si", 0.7493, 0.0238, 0.9395], ["O", 0.6515, 0.6591, 0.7209], ["O", 0.8503, 0.6864, 0.9626], ["O", 0.2594, 0.7721, 0.8922], ["Y", 0.2858, 0.4022, 0.9306], ["Y", 0.528, 0.1867, 0.9363], ["Si", 0.5822, 0.6283, 0.8917], ["O", 0.6922, 0.8556, 0.6502], ["O", 0.1827, 0.3197, 0.7685], ["O", 0.4169, 0.7224, 0.7958], ["Y", 0.6166, 0.4975, 0.6839], ["Y", 0.7802, 0.5266, 0.8112], ["O", 0.3455, 0.169, 0.9622], ["O", 0.6379, 0.0357, 0.9158], ["O", 0.4818, 0.9351, 0.7237], ["O", 0.6372, 0.5774, 0.7778], ["Si", 0.9868, 0.7444, 0.9398], ["O", 0.3399, 0.3802, 0.7038], ["O", 0.8373, 0.0386, 0.6975], ["O", 0.7437, 0.3777, 0.7699], ["O", 0.915, 0.8919, 0.8557], ["O", 0.8251, 0.6606, 0.6533], ["O", 0.8487, 0.3623, 0.8276], ["O", 0.6797, 0.8329, 0.7653], ["O", 0.5284, 0.018, 0.6501], ["Si", 0.448, 0.4064, 0.8364], ["O", 0.0227, 0.0128, 0.964], ["O", 0.1849, 0.8991, 0.7656], ["O", 0.0367, 0.3897, 0.7061], ["O", 0.2052, 0.9898, 0.8545], ["Si", 0.2245, 0.0502, 0.7472], ["O", 0.0805, 0.066, 0.7472], ["Y", 0.7084, 0.0274, 0.7362], ["Si", 0.7198, 0.7044, 0.7537], ["Si", 0.7662, 0.8958, 0.8543], ["O", 0.9907, 0.7311, 0.8092], ["O", 0.6679, 0.8316, 0.8238], ["Si", 0.0181, 0.4285, 0.8356], ["O", 0.4791, 0.9879, 0.9632], ["O", 0.718, 0.2295, 0.7228], ["O", 0.5909, 0.9968, 0.786], ["O", 0.0661, 0.5704, 0.8583], ["O", 0.6829, 0.3461, 0.9646], ["O", 0.7292, 0.3481, 0.8983], ["O", 0.9821, 0.0092, 0.6515], ["Si", 0.713, 0.3733, 0.7338], ["Y", 0.0521, 0.4173, 0.7534], ["O", 0.6769, 0.3463, 0.6531], ["Y", 0.0762, 0.1312, 0.8534], ["Y", 0.4209, 0.8003, 0.9286], ["O", 0.4501, 0.1272, 0.89], ["O", 0.2089, 0.7257, 0.7034]]}, "structure_after_r2scan": {"lattice_angstrom": [[9.228, 5.328, 0.0], [-9.228, 5.328, 0.0], [0.0, 0.0, 44.619]], "sites_fractional": [["Si", 0.0019, 0.5029, 0.6144], ["Si", 0.1686, 0.8356, 0.6145], ["Si", 0.0018, 0.0009, 0.6124], ["Si", 0.1692, 0.3344, 0.6151], ["Si", 0.3363, 0.6725, 0.6152], ["Si", 0.3365, 0.1656, 0.6152], ["Si", 0.4971, 0.5025, 0.6147], ["Si", 0.6677, 0.8328, 0.6128], ["Si", 0.5075, 0.0039, 0.6139], ["Si", 0.6695, 0.3359, 0.6159], ["Si", 0.8315, 0.665, 0.6161], ["Si", 0.8344, 0.1647, 0.6103], ["C", 0.1678, 0.6687, 0.6005], ["C", 0.3365, 0.0003, 0.6004], ["C", 0.1692, 0.1675, 0.6006], ["C", 0.3319, 0.5024, 0.6004], ["C", 0.5031, 0.8351, 0.5999], ["C", 0.5016, 0.335, 0.6015], ["C", 0.6674, 0.6664, 0.6005], ["C", 0.8351, 0.9987, 0.5982], ["C", 0.6705, 0.1712, 0.5996], ["C", 0.8348, 0.5016, 0.6007], ["C", 0.9995, 0.8328, 0.6011], ["C", 0.0021, 0.335, 0.6006], ["Si", 0.1668, 0.667, 0.5581], ["Si", 0.3338, 0.9998, 0.5581], ["Si", 0.1675, 0.167, 0.558], ["Si", 0.3328, 0.5004, 0.5582], ["Si", 0.5001, 0.8331, 0.5578], ["Si", 0.5004, 0.3335, 0.5586], ["Si", 0.6668, 0.6662, 0.5581], ["Si", 0.8334, 0.9992, 0.5567], ["Si", 0.6669, 0.168, 0.5575], ["Si", 0.8333, 0.5003, 0.5583], ["Si", 0.9996, 0.8326, 0.5581], ["Si", 0.0009, 0.3344, 0.5578], ["C", 0.1667, 0.5, 0.5438], ["C", 0.3333, 0.8333, 0.5438], ["C", 0.1667, 1.0, 0.5438], ["C", 0.3333, 0.3333, 0.5438], ["C", 0.5, 0.6667, 0.5438], ["C", 0.5, 0.1667, 0.5438], ["C", 0.6667, 0.5, 0.5438], ["C", 0.8333, 0.8333, 0.5438], ["C", 0.6667, 1.0, 0.5438], ["C", 0.8333, 0.3333, 0.5438], ["C", 0.0, 0.6667, 0.5438], ["C", 0.0, 0.1667, 0.5438], ["Si", 0.1667, 0.5, 0.5013], ["Si", 0.3333, 0.8333, 0.5013], ["Si", 0.1667, 1.0, 0.5013], ["Si", 0.3333, 0.3333, 0.5013], ["Si", 0.5, 0.6667, 0.5013], ["Si", 0.5, 0.1667, 0.5013], ["Si", 0.6667, 0.5, 0.5013], ["Si", 0.8333, 0.8333, 0.5013], ["Si", 0.6667, 1.0, 0.5013], ["Si", 0.8333, 0.3333, 0.5013], ["Si", 0.0, 0.6667, 0.5013], ["Si", 0.0, 0.1667, 0.5013], ["C", 0.1667, 0.6667, 0.4872], ["C", 0.3333, 0.0, 0.4872], ["C", 0.1667, 0.1667, 0.4872], ["C", 0.3333, 0.5, 0.4872], ["C", 0.5, 0.8333, 0.4872], ["C", 0.5, 0.3333, 0.4872], ["C", 0.6667, 0.6667, 0.4872], ["C", 0.8333, 0.0, 0.4872], ["C", 0.6667, 0.1667, 0.4872], ["C", 0.8333, 0.5, 0.4872], ["C", 0.0, 0.8333, 0.4872], ["C", 0.0, 0.3333, 0.4872], ["Si", 0.1667, 0.6667, 0.4449], ["Si", 0.3333, 0.0, 0.4449], ["Si", 0.1667, 0.1667, 0.4449], ["Si", 0.3333, 0.5, 0.4449], ["Si", 0.5, 0.8333, 0.4449], ["Si", 0.5, 0.3333, 0.4449], ["Si", 0.6667, 0.6667, 0.4449], ["Si", 0.8333, 0.0, 0.4449], ["Si", 0.6667, 0.1667, 0.4449], ["Si", 0.8333, 0.5, 0.4449], ["Si", 0.0, 0.8333, 0.4449], ["Si", 0.0, 0.3333, 0.4449], ["C", 1.0, 0.5, 0.4309], ["C", 0.1667, 0.8333, 0.4309], ["C", 0.0, 0.0, 0.4309], ["C", 0.1667, 0.3333, 0.4309], ["C", 0.3333, 0.6667, 0.4309], ["C", 0.3333, 0.1667, 0.4309], ["C", 0.5, 0.5, 0.4309], ["C", 0.6667, 0.8333, 0.4309], ["C", 0.5, 1.0, 0.4309], ["C", 0.6667, 0.3333, 0.4309], ["C", 0.8333, 0.6667, 0.4309], ["C", 0.8333, 0.1667, 0.4309], ["Si", 1.0, 0.5, 0.3885], ["Si", 0.1667, 0.8333, 0.3885], ["Si", 0.0, 0.0, 0.3885], ["Si", 0.1667, 0.3333, 0.3885], ["Si", 0.3333, 0.6667, 0.3885], ["Si", 0.3333, 0.1667, 0.3885], ["Si", 0.5, 0.5, 0.3885], ["Si", 0.6667, 0.8333, 0.3885], ["Si", 0.5, 1.0, 0.3885], ["Si", 0.6667, 0.3333, 0.3885], ["Si", 0.8333, 0.6667, 0.3885], ["Si", 0.8333, 0.1667, 0.3885], ["C", 0.1667, 0.6667, 0.3743], ["C", 0.3333, 0.0, 0.3743], ["C", 0.1667, 0.1667, 0.3743], ["C", 0.3333, 0.5, 0.3743], ["C", 0.5, 0.8333, 0.3743], ["C", 0.5, 0.3333, 0.3743], ["C", 0.6667, 0.6667, 0.3743], ["C", 0.8333, 0.0, 0.3743], ["C", 0.6667, 0.1667, 0.3743], ["C", 0.8333, 0.5, 0.3743], ["C", 0.0, 0.8333, 0.3743], ["C", 0.0, 0.3333, 0.3743], ["H", 0.1667, 0.6667, 0.3503], ["H", 0.3333, 0.0, 0.3503], ["H", 0.1667, 0.1667, 0.3503], ["H", 0.3333, 0.5, 0.3503], ["H", 0.5, 0.8333, 0.3503], ["H", 0.5, 0.3333, 0.3503], ["H", 0.6667, 0.6667, 0.3503], ["H", 0.8333, 0.0, 0.3503], ["H", 0.6667, 0.1667, 0.3503], ["H", 0.8333, 0.5, 0.3503], ["H", 0.0, 0.8333, 0.3503], ["H", 0.0, 0.3333, 0.3503], ["Si", 0.9978, 0.4985, 0.0078], ["Si", 0.1591, 0.8271, 0.999], ["Si", 0.0058, 0.0046, 0.0005], ["Si", 0.1637, 0.3319, 0.0005], ["Si", 0.3316, 0.6607, 0.9998], ["Si", 0.3351, 0.1684, 0.9982], ["Si", 0.493, 0.4938, 0.998], ["Si", 0.665, 0.8372, 0.9982], ["Si", 0.4922, 0.9949, 0.9996], ["Si", 0.6661, 0.3341, 0.0001], ["Si", 0.8327, 0.671, 0.9994], ["Si", 0.8271, 0.1637, 1.0], ["C", 0.1659, 0.6657, 0.0142], ["C", 0.3263, 0.9953, 0.0129], ["C", 0.169, 0.1684, 0.0144], ["C", 0.3302, 0.4974, 0.0147], ["C", 0.498, 0.8314, 0.0135], ["C", 0.5002, 0.3329, 0.0143], ["C", 0.6637, 0.6674, 0.0114], ["C", 0.8342, 0.0001, 0.0132], ["C", 0.6619, 0.1635, 0.0139], ["C", 0.8328, 0.5035, 0.0141], ["C", 0.9987, 0.8339, 0.0141], ["C", 0.9939, 0.3299, 0.0144], ["Si", 0.1673, 0.6672, 0.0571], ["Si", 0.3315, 0.9993, 0.0557], ["Si", 0.1683, 0.1673, 0.0562], ["Si", 0.3335, 0.4993, 0.0562], ["Si", 0.5002, 0.8328, 0.0559], ["Si", 0.4992, 0.3327, 0.0559], ["Si", 0.6658, 0.6671, 0.0552], ["Si", 0.833, 0.9994, 0.056], ["Si", 0.6649, 0.1653, 0.0561], ["Si", 0.8326, 0.5007, 0.0572], ["Si", 0.0002, 0.834, 0.0563], ["Si", 0.9988, 0.3321, 0.0573], ["C", 0.1667, 0.5, 0.0704], ["C", 0.3333, 0.8333, 0.0704], ["C", 0.1667, 1.0, 0.0704], ["C", 0.3333, 0.3333, 0.0704], ["C", 0.5, 0.6667, 0.0704], ["C", 0.5, 0.1667, 0.0704], ["C", 0.6667, 0.5, 0.0704], ["C", 0.8333, 0.8333, 0.0704], ["C", 0.6667, 1.0, 0.0704], ["C", 0.8333, 0.3333, 0.0704], ["C", 0.0, 0.6667, 0.0704], ["C", 0.0, 0.1667, 0.0704], ["Si", 0.1667, 0.5, 0.1129], ["Si", 0.3333, 0.8333, 0.1129], ["Si", 0.1667, 1.0, 0.1129], ["Si", 0.3333, 0.3333, 0.1129], ["Si", 0.5, 0.6667, 0.1129], ["Si", 0.5, 0.1667, 0.1129], ["Si", 0.6667, 0.5, 0.1129], ["Si", 0.8333, 0.8333, 0.1129], ["Si", 0.6667, 1.0, 0.1129], ["Si", 0.8333, 0.3333, 0.1129], ["Si", 0.0, 0.6667, 0.1129], ["Si", 0.0, 0.1667, 0.1129], ["C", 0.1667, 0.6667, 0.127], ["C", 0.3333, 0.0, 0.127], ["C", 0.1667, 0.1667, 0.127], ["C", 0.3333, 0.5, 0.127], ["C", 0.5, 0.8333, 0.127], ["C", 0.5, 0.3333, 0.127], ["C", 0.6667, 0.6667, 0.127], ["C", 0.8333, 0.0, 0.127], ["C", 0.6667, 0.1667, 0.127], ["C", 0.8333, 0.5, 0.127], ["C", 0.0, 0.8333, 0.127], ["C", 0.0, 0.3333, 0.127], ["Si", 0.1667, 0.6667, 0.1693], ["Si", 0.3333, 0.0, 0.1693], ["Si", 0.1667, 0.1667, 0.1693], ["Si", 0.3333, 0.5, 0.1693], ["Si", 0.5, 0.8333, 0.1693], ["Si", 0.5, 0.3333, 0.1693], ["Si", 0.6667, 0.6667, 0.1693], ["Si", 0.8333, 0.0, 0.1693], ["Si", 0.6667, 0.1667, 0.1693], ["Si", 0.8333, 0.5, 0.1693], ["Si", 0.0, 0.8333, 0.1693], ["Si", 0.0, 0.3333, 0.1693], ["C", 1.0, 0.5, 0.1833], ["C", 0.1667, 0.8333, 0.1833], ["C", 0.0, 0.0, 0.1833], ["C", 0.1667, 0.3333, 0.1833], ["C", 0.3333, 0.6667, 0.1833], ["C", 0.3333, 0.1667, 0.1833], ["C", 0.5, 0.5, 0.1833], ["C", 0.6667, 0.8333, 0.1833], ["C", 0.5, 1.0, 0.1833], ["C", 0.6667, 0.3333, 0.1833], ["C", 0.8333, 0.6667, 0.1833], ["C", 0.8333, 0.1667, 0.1833], ["Si", 1.0, 0.5, 0.2257], ["Si", 0.1667, 0.8333, 0.2257], ["Si", 0.0, 0.0, 0.2257], ["Si", 0.1667, 0.3333, 0.2257], ["Si", 0.3333, 0.6667, 0.2257], ["Si", 0.3333, 0.1667, 0.2257], ["Si", 0.5, 0.5, 0.2257], ["Si", 0.6667, 0.8333, 0.2257], ["Si", 0.5, 1.0, 0.2257], ["Si", 0.6667, 0.3333, 0.2257], ["Si", 0.8333, 0.6667, 0.2257], ["Si", 0.8333, 0.1667, 0.2257], ["C", 0.1667, 0.6667, 0.2399], ["C", 0.3333, 0.0, 0.2399], ["C", 0.1667, 0.1667, 0.2399], ["C", 0.3333, 0.5, 0.2399], ["C", 0.5, 0.8333, 0.2399], ["C", 0.5, 0.3333, 0.2399], ["C", 0.6667, 0.6667, 0.2399], ["C", 0.8333, 0.0, 0.2399], ["C", 0.6667, 0.1667, 0.2399], ["C", 0.8333, 0.5, 0.2399], ["C", 0.0, 0.8333, 0.2399], ["C", 0.0, 0.3333, 0.2399], ["H", 0.1667, 0.6667, 0.2638], ["H", 0.3333, 0.0, 0.2638], ["H", 0.1667, 0.1667, 0.2638], ["H", 0.3333, 0.5, 0.2638], ["H", 0.5, 0.8333, 0.2638], ["H", 0.5, 0.3333, 0.2638], ["H", 0.6667, 0.6667, 0.2638], ["H", 0.8333, 0.0, 0.2638], ["H", 0.6667, 0.1667, 0.2638], ["H", 0.8333, 0.5, 0.2638], ["H", 0.0, 0.8333, 0.2638], ["H", 0.0, 0.3333, 0.2638], ["O", 0.497, 0.0934, 0.8368], ["O", 0.6784, 0.785, 0.8817], ["O", 0.6726, 0.5522, 0.9097], ["Si", 0.0359, 0.74, 0.7743], ["Y", 0.2661, 0.5194, 0.686], ["Y", 0.3667, 0.9213, 0.6816], ["O", 0.9026, 0.7458, 0.7566], ["O", 0.1476, 0.4973, 0.8072], ["Si", 0.3769, 0.0976, 0.8594], ["Si", 0.788, 0.5086, 0.8962], ["Y", 0.8517, 0.3058, 0.6797], ["O", 0.568, 0.3493, 0.7264], ["O", 0.0238, 0.8738, 0.9172], ["O", 0.8202, 0.5677, 0.8617], ["O", 0.4906, 0.5123, 0.6508], ["O", 0.5277, 0.5159, 0.8622], ["O", 0.945, 0.6135, 0.9143], ["O", 0.3397, 0.6885, 0.6514], ["O", 0.8096, 0.0499, 0.8574], ["Y", 0.4164, 0.4187, 0.7496], ["Si", 0.5975, 0.834, 0.7945], ["O", 0.3692, 0.4454, 0.8148], ["O", 0.0013, 0.5026, 0.6518], ["Si", 0.0603, 0.1448, 0.7737], ["Si", 0.3178, 0.5654, 0.818], ["Si", 0.8327, 0.9954, 0.6626], ["O", 0.8363, 0.1409, 0.6477], ["O", 0.4716, 0.4781, 0.9628], ["O", 0.3476, 0.2394, 0.8539], ["O", 0.8186, 0.1536, 0.9631], ["O", 0.6672, 0.8675, 0.9605], ["O", 0.3355, 0.6241, 0.8517], ["Y", 0.5481, 0.1672, 0.7904], ["Y", 0.6889, 0.1552, 0.8706], ["Si", 0.0341, 0.0289, 0.9282], ["O", 0.1681, 0.3284, 0.6519], ["O", 0.3686, 0.1598, 0.7657], ["O", 0.3068, 0.5547, 0.7387], ["Y", 0.1937, 0.1711, 0.6828], ["O", 0.1388, 0.3219, 0.9653], ["Si", 0.2176, 0.5991, 0.8791], ["O", 0.8802, 0.0181, 0.9201], ["O", 0.1566, 0.159, 0.9089], ["O", 0.1639, 0.8362, 0.6514], ["O", 0.8338, 0.4849, 0.7099], ["O", 0.3224, 0.656, 0.964], ["O", 0.5601, 0.3554, 0.8185], ["Y", 0.0091, 0.6704, 0.682], ["O", 0.06, 0.0845, 0.806], ["O", 0.0706, 0.3121, 0.8503], ["O", 0.1833, 0.4788, 0.903], ["Y", 0.3149, 0.7533, 0.7471], ["O", 0.2592, 0.0228, 0.7116], ["O", 0.92, 0.1589, 0.7637], ["O", 0.0634, 0.6146, 0.7613], ["O", 0.3303, 0.1543, 0.6516], ["O", 0.1298, 0.7897, 0.9619], ["Y", 0.0459, 0.7639, 0.8648], ["O", 0.4627, 0.6191, 0.912], ["Si", 0.7544, 0.0187, 0.9399], ["O", 0.6607, 0.6457, 0.7214], ["O", 0.8506, 0.6844, 0.9626], ["O", 0.2624, 0.7578, 0.8924], ["Y", 0.2896, 0.3943, 0.9311], ["Y", 0.5295, 0.1843, 0.9367], ["Si", 0.5856, 0.619, 0.892], ["O", 0.6938, 0.8525, 0.6499], ["O", 0.193, 0.308, 0.7674], ["O", 0.4238, 0.7014, 0.7951], ["Y", 0.617, 0.4836, 0.6831], ["Y", 0.7867, 0.5148, 0.8117], ["O", 0.3479, 0.1708, 0.962], ["O", 0.6426, 0.0258, 0.9157], ["O", 0.492, 0.9154, 0.722], ["O", 0.6432, 0.5645, 0.7784], ["Si", 0.9876, 0.7391, 0.9403], ["O", 0.3512, 0.3708, 0.703], ["O", 0.8458, 0.0266, 0.6975], ["O", 0.7484, 0.3651, 0.77], ["O", 0.9228, 0.8823, 0.8547], ["O", 0.8277, 0.6563, 0.6532], ["O", 0.854, 0.3506, 0.8276], ["O", 0.6892, 0.8205, 0.7655], ["O", 0.5283, 0.0164, 0.6496], ["Si", 0.4548, 0.3932, 0.8372], ["O", 0.0266, 0.009, 0.9642], ["O", 0.1929, 0.8845, 0.7651], ["O", 0.0473, 0.3727, 0.7052], ["O", 0.2132, 0.9761, 0.8542], ["Si", 0.2333, 0.0362, 0.7468], ["O", 0.0898, 0.0531, 0.747], ["Y", 0.7176, 0.0152, 0.7359], ["Si", 0.7279, 0.6909, 0.7542], ["Si", 0.7733, 0.8853, 0.8543], ["O", 0.0007, 0.7181, 0.8097], ["O", 0.6724, 0.819, 0.8241], ["Si", 0.0232, 0.4155, 0.8355], ["O", 0.4809, 0.9873, 0.963], ["O", 0.7283, 0.2191, 0.7228], ["O", 0.5896, 0.9769, 0.7851], ["O", 0.0712, 0.5579, 0.858], ["O", 0.6844, 0.3443, 0.9646], ["O", 0.7325, 0.3391, 0.899], ["O", 0.9852, 0.0056, 0.6507], ["Si", 0.7201, 0.3615, 0.7338], ["Y", 0.0616, 0.4044, 0.7522], ["O", 0.6808, 0.342, 0.6529], ["Y", 0.0848, 0.1205, 0.8533], ["Y", 0.426, 0.7982, 0.9288], ["O", 0.4547, 0.1103, 0.8907], ["O", 0.2087, 0.7094, 0.7038]]}, "definitions": "The barrier for holes is the channel's valence edge less the insulator's, and that for electrons is the insulator's conduction edge less the channel's. By our own rule, the glass's valence edge passes over one filled level for every 20 anions, which in oxides usually puts it 0.2 to 0.7 eV under the highest, and with nitrogen can put it further. Its conduction edge passes over up to as many empty levels that are spread over fewer than ten atoms.", "run_times": ["r²SCAN and HSE06 on the channel's crystal (8 atoms): 8 s on 16 vCPUs (Intel Xeon).", "melt, quench and vibrations of the glass with PET-MAD, 6 runs (110 atoms): 1,613 to 2,934 s each on 4 vCPUs (AMD EPYC).", "r²SCAN relaxation of the glass in the DFT code, 6 runs (110 atoms): 93 to 789 s each on 16 vCPUs (AMD EPYC, Intel Xeon).", "levels of the glass in the DFT code, once with HSE06 and twice with dielectric-dependent PBE0, 6 runs (110 atoms): 239 to 396 s each on 16 vCPUs (AMD EPYC, Intel Xeon).", "melt and quench of the insulator on the channel with PET-MAD, 10 runs (279 atoms): 650 to 1,751 s each on 16 vCPUs (AMD EPYC, Intel Xeon).", "r²SCAN relaxation of the stack in the DFT code, 10 runs (375 atoms): 175 to 555 s each on 16 vCPUs (AMD EPYC, Intel Xeon)."]}